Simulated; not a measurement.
{"formula": "Ni2GaAl4", "space_group": "R-3m", "property": "optical response and colour of a metal", "method": {"name": "r²SCAN", "program": "dft", "known_error": "In our tests on 21 metals, its reflectance near 633 nm missed the measured one by 4 percentage points in the median, but by 19 to 28 in copper, TiN and AuAl₂, and in an earlier test by 38 in VN."}, "notes": ["The spectrum is that of independent particles, without local fields or spin–orbit coupling. The free electrons' damping isn't calculated, but taken as 0.1 eV. The transitions between bands are smeared by 0.1 eV, and their lifetimes, which would smooth peaks and dips, are left out.", "A reflectance is a flat surface's at normal incidence, and the colour is that of its mirror reflection in daylight. They and ε are means over polarisations. The film is free-standing and has that mean ε, and the sunlight is AM1.5G. The sphere is far smaller than the wavelength, and a value for a range is a mean over photon energy. The dip is the lowest clear local minimum from 390 to 750 nm, and its place is only rough.", "The lowest plasmon is taken as the first energy at which ε₁ rises through zero with an ε₂ under 2, or under 5 if that zero is sharp. The strongest peak of energy loss can lie far higher. Over 8 eV ε₁ often grazes zero, so the plasmon can be many eV wide, and another zero could have counted. Its energy hasn't been tested against measurement."], "values": {"unscreened_plasma_energy_of_free_electrons_eV": 6.5, "least_unscreened_plasma_energy_over_polarisations_eV": 4.88, "polarisation_of_plasmon_and_onset": "across c", "lowest_plasmon_eV": 16.1, "interband_onset_eV": null, "reflectance_percent": {"450 nm": 43, "550 nm": 45, "633 nm": 61, "650 nm": 65}, "permittivity_at_633_nm": {"ε1": -6.3, "ε2": 9.2}, "dip_in_reflectance": {"wavelength_nm": 460, "reflectance_percent": 43}, "interband_ε2": {"0.5 eV": 69, "0.75 eV": 40, "1 eV": 32, "1.25 eV": 21, "1.5 eV": 13, "2 eV": 8.7, "3 eV": 20, "5 eV": 7.1}, "plasmonic_quality_−ε1/ε2_at_633_nm": 0.68, "colour_CIELAB": {"L*": 75, "a*": 7, "b*": 4, "C*": 8}, "sunlight_absorbed_by_an_opaque_piece_percent": 33, "daylight_through_a_10_nm_film_percent": 39, "width_of_hyperbolic_range_eV": 0.0, "absorption_of_a_small_sphere_in_water_um2_per_um3": {"400 to 700 nm": 19, "700 to 1350 nm": 3.7}, "mean_interband_ε2_from_800_to_2500_nm": 33}, "structure": {"cell": {"a": 3.951, "c": 24.322}, "sites": [["Ni", "6c", 0, 0, 0.0968], ["Ga", "3a", 0, 0, 0], ["Al", "6c", 0, 0, 0.1979], ["Al", "6c", 0, 0, 0.4006]], "relaxed_in": "r²SCAN", "starting_structure": "a calculated one from the Alexandria database"}, "ground_state": {"method": "r²SCAN", "program": "dft", "energy_above_hull_meV_per_atom": 102, "magnetic_order": "none"}, "notes_on_the_results": {"notes": ["The free electrons' plasma energy is 6.50 eV (7.2 across c and 4.9 along c). The plasmon is given for light polarised across c, where the crystal conducts best. That polarisation's ε₁ first rises through zero at 2.63 eV, but with an ε₂ of 9.0 that is too damped to count as a plasmon. The lowest zero that is sharp, or has little loss, is the plasmon at 16.10 eV.", "Up to 8 eV, the mean ε₂ of the transitions between bands has a local peak of 20 at 3.1 eV. For light polarised across c, the ε₂ of the transitions between bands is already over 1 at 0.3 eV, the lowest energy that is looked at, so no onset is given. A clear window, in which it stays under 1 just above the plasmon, is looked for only where the plasmon lies under 5 eV.", "At 633 nm, depending on the polarisation, it reflects 64% across c and 54% along c, a contrast of 10 points.", "Between 0.5 and 5 eV, a small sphere of it in water absorbs with its most prominent peak at 2.05 eV, where its cross-section for each volume is 23 μm² per μm³ and ε is −5.0 + 8.3i for the polarisation that absorbs most. By 5 eV that cross-section has risen further, to 72. The sphere's plasmon needs ε₁ near −3.5 and a small ε₂.", "From 2.13 eV to 2.63 eV, ε₁ is negative for one polarisation and positive for another, and that is the widest of several such stretches. But to count as hyperbolic it has to be larger in size than ε₂ in both, and no such range is 0.05 eV wide. Within that stretch it comes nearest at 2.24 eV, where ε is −2.9 + 10i across c and 3.0 + 10i along c."]}, "run_times": {"this_property": ["r²SCAN single point with independent-particle optics (7 atoms, 578 k-points, 289-point k-mesh for the optics, 77 bands, k·p interpolation between the k-points): 77 s on 4 vCPUs (Intel Xeon)."]}}